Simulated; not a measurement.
{"formula": "MnNi12Ga3", "space_group": "P4/mmm", "property": "magnetocrystalline anisotropy and orbital moments", "method": {"name": "r²SCAN with spin–orbit coupling, in the projected form, by second variation, summed by tetrahedra", "program": "dft", "known_error": "On 20 ferromagnetic metals in our tests, given their measured structures and orders, it had the measured easy direction for 16 and the anisotropy constant within a factor of two for 10, but another order can reverse its sign. r²SCAN has no unique form for spins that can tilt. On 60 random magnets with small cells, in the DFT code but with smearing, older PAW data and coarser k-meshes, the spin–orbit part in its multicollinear form, which we trust less, differed from the projected form's by a median of 21%, and had the other sign for 6. In the projected form, second variation came within 10% of self-consistent runs for 56 of the 58 of those that had both."}, "notes": ["The anisotropy is for 0 K, and includes the dipolar energy. We haven't tested the orbital moments against measurements.", "An element's sites are numbered as they come in the structure.", "The remaining notes are on the crystal's structure and ground state.", "r²SCAN can give a metal moments that are too large, or that the real one lacks, and can choose the wrong order."], "structure": {"cell": {"a": 3.547, "c": 14.122}, "sites": [["Mn", "1a", 0, 0, 0], ["Ni", "1c", 0.5, 0.5, 0], ["Ni", "1d", 0.5, 0.5, 0.5], ["Ni", "2h", 0.5, 0.5, 0.2505], ["Ni", "4i", 0, 0.5, 0.1255], ["Ni", "4i", 0, 0.5, 0.3748], ["Ga", "1b", 0, 0, 0.5], ["Ga", "2g", 0, 0, 0.2503]], "relaxed_in": "r²SCAN", "starting_structure": "a calculated one from the Alexandria database"}, "values": {"anisotropy_constant_MJ_per_m3": -0.06, "anisotropy_energy_meV_per_magnetic_atom": -0.011, "easy_plane_at_right_angles_to": "c", "direction_is_clear_of_the_k_point_error": true, "field_that_turns_it_out_of_the_plane_T": 0.27, "spin_magnetisation_T": 0.55, "orbital_moments_μB": {"spins along c": {"Mn": 0.013, "Ni1": 0.034, "Ni2": 0.021, "Ni3": 0.021, "Ni4": 0.031, "Ni5": 0.022}, "spins along a": {"Mn": 0.014, "Ni1": 0.033, "Ni2": 0.025, "Ni3": 0.026, "Ni4": 0.028, "Ni5": 0.019}}}, "ground_state": {"method": "r²SCAN", "program": "dft", "energy_above_hull_meV_per_atom": 5, "magnetic_order": "ferromagnetic"}, "notes_on_the_results": {"notes": ["Spin–orbit coupling is added to the collinear state by second variation. In r²SCAN the spin moments within atomic spheres are Mn 3.55, Ni1 0.68, Ni2 0.40, Ni3 0.42, Ni4 0.57, Ni5 0.37, Ga1 −0.03, Ga2 −0.03 μB. The magnetic atoms are taken to be those of Mn, Ni1 and Ni4.", "The spins lie in the plane at right angles to c. Along c they cost 0.0110 meV per magnetic atom more, so K = −0.060 MJ/m³, to within about 0.022 from the k-points and how they are summed.", "In meV per magnetic atom, the energy along a less that along c is made of +0.0088 from spin–orbit coupling in second variation with smearing, −0.0016 from removing the smearing and −0.0183 from the dipolar fields between the atoms (without a sample's shape). Half the change in each element's spin–orbit energy is Mn +0.0025, Ni +0.0068, Ga −0.0014. That splits what two elements cause together equally between them, and would add up to the first part if second order were exact.", "Orbital moments are means over a site's atoms, projected on orthogonalised (Löwdin) atomic orbitals, in second variation, and positive where parallel to the atom's spin.", "As a magnet it has no easy axis, and so no magnetic hardness.", "The dipolar part is summed over the spin density of the run without spin–orbit coupling. It leaves out each atom's field on itself, taking an atom to be all the points that lie nearest to it. With touching spheres as the atoms, it would be −0.0182 meV per magnetic atom, in place of −0.0183.", "In its projected form, r²SCAN sees the spin density only along the direction that is being tested, so a tilt of the spins away from that direction has no exchange field.", "The finest k-mesh has 2,904 points. The directions' energies are summed on it by tetrahedra, which have no smearing but converge more slowly with the k-mesh. The density, the spin and orbital moments and the elements' shares have a Gaussian smearing of 0.1 eV. The PAW data and the cutoff, of 528 eV, are the defaults of the DFT code."]}, "run_times": {"this_property": ["r²SCAN single point (16 atoms, 363 k-points, spin-polarised): 31 s on 8 vCPUs (Intel Xeon).", "NumPy and SciPy, dipolar sum over the spin density: 6 s on 8 vCPUs (Intel Xeon).", "r²SCAN single point with force-theorem magnetic anisotropy, continued from the converged state (16 atoms, 363 k-points, 2,904-point k-mesh for the non-self-consistent bands, spin-polarised): 5.6 min on 8 vCPUs (Intel Xeon).", "Together these used 50 vCPU-minutes."]}}